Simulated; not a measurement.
{"formula": "Pu2AsO2", "space_group": "P-3m1", "property": "plasma frequency and Fermi velocity", "method": {"name": "r²SCAN", "program": "The DFT code and BoltzTraP2 26.3.1", "known_error": "In our tests on 28 metals, its plasma frequencies missed the measured ones by 13% in the median and were mostly too high, most of all in the magnets Fe and FeSn, at 1.7 and 2.6 times the measured."}, "notes": ["BoltzTraP2 interpolated the bands from 464 irreducible k-points. The sums over the Fermi surface are at 300 K, without spin–orbit coupling, averaged over magnetic domains. The plasma frequency is Drude's, unscreened. All electrons are taken to have one mean free path λ, which isn't calculated. Correlations that make electrons heavier are left out.", "In reality an actinide's 5f bands are much changed by spin–orbit coupling and by correlation, which are left out, so these figures are only a rough guide wherever those bands reach the Fermi level.", "These are the figures of the magnetic order that is given, and can change much with that order.", "The remaining notes are on the crystal's structure and ground state.", "A partly filled 5f shell has several states in r²SCAN, and a calculation can end in one that is up to 0.1 eV per atom above the lowest, with another gap and another ranking of the magnetic orders. In our tests, r²SCAN's volumes for metals with moments on plutonium ran from 6% too small to 10% too large.", "The ground state's moments on plutonium are the spins alone, without the orbital moments that spin–orbit coupling brings. The real moments on plutonium, and their order, may be quite different, and in many such metals they vanish.", "DFT can miss strong correlation in the 5f bands of plutonium, so the real states at the Fermi level may be quite different.", "Without a U, r²SCAN can turn an insulating oxide or halide with moments into a metal.", "r²SCAN can give a metal moments that are too large, or that the real one lacks, and can choose the wrong order."], "caution": "Some of these results are doubtful; see the notes after them.", "structure": {"cell": {"a": 3.902, "c": 6.874}, "sites": [["Pu", "2d", "1/3", "2/3", 0.2803], ["As", "1a", 0, 0, 0], ["O", "2d", "1/3", "2/3", 0.6206]], "relaxed_in": "r²SCAN", "starting_structure": "a guess, made by putting other elements into another crystal's structure, and relaxing or resizing it with learned potentials"}, "values": {"plasma_frequency_eV": 0.67, "rms_fermi_velocity_1e5_m_per_s": 0.58, "resistivity_times_mean_free_path_1e-16_ohm_m2": 73.6, "lowest_plasma_frequency_eV": 0.62, "highest_plasma_frequency_eV": 0.75, "resistivity_times_mean_free_path_along_best_axis_1e-16_ohm_m2": 63.7, "resistivity_times_mean_free_path_along_worst_axis_1e-16_ohm_m2": 79.8}, "ground_state": {"method": "r²SCAN", "program": "dft", "energy_above_hull_meV_per_atom": 5, "magnetic_order": "antiferromagnetic"}, "notes_on_the_results": {"notes": ["The plasma frequency is 0.62 eV in the ab plane and 0.75 along c, with a root mean square of 0.67. On their own k-mesh, these sums have 0.93 states per eV and atom at the Fermi level.", "The resistivity times λ is 79.8 × 10⁻¹⁶ Ω m² in the ab plane and 63.7 along c, with a harmonic mean of 73.6.", "A plasma frequency under 0.2 eV may be mostly the k-mesh's noise.", "The remaining notes are on the crystal's structure and ground state.", "In its magnetic order, a distortion strains the crystal by up to 0.7% and shifts atoms by up to 0.03 Å, which is averaged out in the structure that is given.", "Spin–orbit coupling takes the ground state's density of states at the Fermi level from 0.84 to 1.17 per eV per atom. So large a change may come from a sharp peak, and is then unreliable."]}, "run_times": {"this_property": ["r²SCAN single point with band energies, with its SCF unconverged, 12 runs (20 atoms, 384 k-points, spin-polarised): from 2.8 min (bands at 64 k-points) to 8.0 min (bands at 232 k-points) on 16 vCPUs (AMD EPYC), summing to 56 min.", "r²SCAN single point with band energies, 6 runs (20 atoms, 384 k-points, spin-polarised): from 9.8 min (bands at 320 k-points) to 15 min (bands at 64 k-points) on 32 vCPUs (AMD EPYC), summing to 69 min.", "BoltzTraP2, band interpolation and Boltzmann transport, 3 runs (20 atoms): from 4 s (22 bands, 64 irreducible k-points) to 6 s (24 bands, 464 irreducible k-points) on 4 vCPUs, summing to 15 s.", "Together these used 52 vCPU-hours."]}}